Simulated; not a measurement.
{"series": "Sc(N(CH3)2)3* → Sc(N(CH3)2)2* + N(CH3)2*, on the clean faces of conductors", "what_changes": "the face", "about": "These values are gathered from the members' own records, and the series may have further members that aren't given here. A pair of members is compared in the methods that have both. The methods disagree on it if two put it in opposite orders, each by more than any stated margin, and it's otherwise too close to tell if one is within that margin. Signs are counted likewise. A percentage is null where the mean size is within the margin. Agreement between methods doesn't show that they're right.", "quantities": [{"quantity": "the reaction's energy, in eV", "methods_and_checks": ["Plane-wave PAW DFT. rev-vdW-DF2 made the structures and vibrations, from starts that learned potentials proposed, and r²SCAN+rVV10, optB88-vdW and RPBE are single points on those structures. optB88-vdW is close kin to rev-vdW-DF2, so their agreement shows little, and RPBE has no dispersion, so it binds large fragments too weakly. A star marks what is adsorbed. Each fragment is alone in its cell on a clean face, where a film that grows is crowded and rough. Energies are electronic, with no zero-point energy unless they say so. Against 9 binding energies of H, O and small molecules on Ru, Rh and Ir, derived from measurements, the mean absolute error was 0.33 eV (29% of the mean size) in rev-vdW-DF2, 0.49 (43%) in r²SCAN+rVV10, 0.33 (29%) in optB88-vdW and 0.29 (25%) in RPBE. In rev-vdW-DF2, all of them were too strong. RPBE's error is mostly that of NH₃ and two alkanes, which it binds too weakly or not at all. In rev-vdW-DF2, 7 differences between them of over 0.2 eV (0.61 on average) were 25% off, and 100% had the right sign. So rev-vdW-DF2 missed our pass mark (0.2 eV and 25%, with differences under 50% off and 85% right in sign). Trends between faces are barely tested. No measured case had a halogen, a precursor or a large ligand, or was on Mo or a compound. In all 26 whole reactions that were checked against tabulated enthalpies (of metal halides, carbonyls and RuO₄), all four methods put the way from the gaseous precursor to the film too far uphill, by a mean 1.6 to 1.9 eV a molecule (47% to 57% of the mean size). Their spread doesn't show this error, and how it's shared among the steps is unknown."], "members": [{"member": "Al₃Sc(111)", "rev-vdW-DF2": 0.18, "r²SCAN+rVV10": 0.12, "optB88-vdW": 0.27, "RPBE": 0.24}, {"member": "ScSi(010)", "rev-vdW-DF2": 0.78, "r²SCAN+rVV10": 0.79, "optB88-vdW": 0.81, "RPBE": 0.58}], "agreement": {"margin": 0.05, "all methods but RPBE": {"on_each_member's_sign": {"agree": 2, "disagree": 0}, "on_each_pair's_order": {"agree": 1, "disagree": 0}}, "all methods": {"on_each_member's_sign": {"agree": 2, "disagree": 0}, "on_each_pair's_order": {"agree": 1, "disagree": 0}}, "r²SCAN+rVV10 against rev-vdW-DF2": {"on_each_member's_sign": {"agree": 2, "disagree": 0}, "on_each_pair's_order": {"agree": 1, "disagree": 0}, "mean_difference": -0.025, "mean_absolute_difference_as_percent_of_the_mean_size": 7.3, "mean_absolute_difference_in_changes_between_members_as_percent_of_their_mean_size": 11.7}, "optB88-vdW against rev-vdW-DF2": {"on_each_member's_sign": {"agree": 2, "disagree": 0}, "on_each_pair's_order": {"agree": 1, "disagree": 0}, "mean_difference": 0.06, "mean_absolute_difference_as_percent_of_the_mean_size": 12.5, "mean_absolute_difference_in_changes_between_members_as_percent_of_their_mean_size": 10.0}, "RPBE against rev-vdW-DF2": {"on_each_member's_sign": {"agree": 2, "disagree": 0}, "on_each_pair's_order": {"agree": 1, "disagree": 0}, "mean_difference": -0.07, "mean_absolute_difference_as_percent_of_the_mean_size": 27.1, "mean_absolute_difference_in_changes_between_members_as_percent_of_their_mean_size": 43.3}}}, {"quantity": "the barrier, as the rise from the reactants to the highest of them, the top and the products, in eV", "methods_and_checks": ["Plane-wave PAW DFT. rev-vdW-DF2 made the structures and vibrations, from starts that learned potentials proposed, and r²SCAN+rVV10, optB88-vdW and RPBE are single points on those structures. optB88-vdW is close kin to rev-vdW-DF2, so their agreement shows little, and RPBE has no dispersion, so it binds large fragments too weakly. A star marks what is adsorbed. Each fragment is alone in its cell on a clean face, where a film that grows is crowded and rough. Energies are electronic, with no zero-point energy unless they say so. Against 15 barriers of small molecules on Ru, Rh, Ir and NiAl, derived from measurements (three are those of functionals that match molecular beams, one of them RPBE), the mean absolute error was 0.41 eV (46% of the mean size) in rev-vdW-DF2, 0.50 (55%) in r²SCAN+rVV10, 0.35 (39%) in optB88-vdW and 0.16 (18%) in RPBE. On average rev-vdW-DF2 put the 7 from the gas 0.56 eV (77%) too low, the 5 splittings on the surface 0.29 eV (31%) too low and the 3 recombinations 0.28 eV (22%) too high. In rev-vdW-DF2, 29 differences between them of over 0.2 eV (0.87 on average) were 58% off, and 86% had the right sign. So rev-vdW-DF2 missed our pass mark (0.2 eV and 25%, with differences under 50% off and 85% right in sign). RPBE met it. Trends between faces are barely tested. No measured case had a halogen, a precursor or a large ligand, or was on Mo or a silicide. In all 26 whole reactions that were checked against tabulated enthalpies (of metal halides, carbonyls and RuO₄), all four methods put the way from the gaseous precursor to the film too far uphill, by a mean 1.6 to 1.9 eV a molecule (47% to 57% of the mean size). Their spread doesn't show this error, and how it's shared among the steps is unknown."], "members": [{"member": "Al₃Sc(111)", "rev-vdW-DF2": 0.74, "r²SCAN+rVV10": 0.74, "optB88-vdW": 0.82, "RPBE": 0.48}, {"member": "ScSi(010)", "rev-vdW-DF2": 0.94, "r²SCAN+rVV10": 1.04, "optB88-vdW": 0.96, "RPBE": 0.82}], "agreement": {"margin": 0.05, "all methods but RPBE": {"on_each_member's_sign": {"agree": 2, "disagree": 0}, "on_each_pair's_order": {"agree": 1, "disagree": 0}}, "all methods": {"on_each_member's_sign": {"agree": 2, "disagree": 0}, "on_each_pair's_order": {"agree": 1, "disagree": 0}}, "r²SCAN+rVV10 against rev-vdW-DF2": {"on_each_member's_sign": {"agree": 2, "disagree": 0}, "on_each_pair's_order": {"agree": 1, "disagree": 0}, "mean_difference": 0.05, "mean_absolute_difference_as_percent_of_the_mean_size": 6.0, "mean_absolute_difference_in_changes_between_members_as_percent_of_their_mean_size": 50.0}, "optB88-vdW against rev-vdW-DF2": {"on_each_member's_sign": {"agree": 2, "disagree": 0}, "on_each_pair's_order": {"agree": 1, "disagree": 0}, "mean_difference": 0.05, "mean_absolute_difference_as_percent_of_the_mean_size": 6.0, "mean_absolute_difference_in_changes_between_members_as_percent_of_their_mean_size": 30.0}, "RPBE against rev-vdW-DF2": {"on_each_member's_sign": {"agree": 2, "disagree": 0}, "on_each_pair's_order": {"agree": 1, "disagree": 0}, "mean_difference": -0.19, "mean_absolute_difference_as_percent_of_the_mean_size": 22.6, "mean_absolute_difference_in_changes_between_members_as_percent_of_their_mean_size": 70.0}}}]}